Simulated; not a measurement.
{"formula": "Pd3Au12Zn", "space_group": "P4/mmm", "property": "optical response and colour of a metal", "method": {"name": "r²SCAN", "program": "dft", "known_error": "In our tests on 21 metals, its reflectance near 633 nm missed the measured one by 4 percentage points in the median, but by 19 to 28 in copper, TiN and AuAl₂, and in an earlier test by 38 in VN."}, "notes": ["The spectrum is that of independent particles, without local fields or spin–orbit coupling. The free electrons' damping isn't calculated, but taken as 0.1 eV. The transitions between bands are smeared by 0.1 eV, and their lifetimes, which would smooth peaks and dips, are left out.", "A reflectance is a flat surface's at normal incidence, and the colour is that of its mirror reflection in daylight. They and ε are means over polarisations. The film is free-standing and has that mean ε, and the sunlight is AM1.5G. The sphere is far smaller than the wavelength, and a value for a range is a mean over photon energy.", "r²SCAN puts the filled d bands of Au too high, so any transitions from them begin too low, in a true metal by some tenths of an eV.", "The lowest plasmon is taken as the first energy at which ε₁ rises through zero with an ε₂ under 2, or under 5 if that zero is sharp."], "values": {"unscreened_plasma_energy_of_free_electrons_eV": 6.85, "least_unscreened_plasma_energy_over_polarisations_eV": 6.73, "polarisation_of_plasmon_and_onset": "none, as they are those of the mean ε", "lowest_plasmon_eV": null, "interband_onset_eV": null, "reflectance_percent": {"450 nm": 54, "550 nm": 55, "633 nm": 63, "650 nm": 66}, "permittivity_at_633_nm": {"ε1": -8.2, "ε2": 11}, "interband_ε2": {"0.5 eV": 45, "0.75 eV": 27, "1 eV": 16, "1.25 eV": 15, "1.5 eV": 13, "2 eV": 10, "3 eV": 8.4, "5 eV": 5.1}, "plasmonic_quality_−ε1/ε2_at_633_nm": 0.77, "colour_CIELAB": {"L*": 80, "a*": 4, "b*": 3, "C*": 5}, "sunlight_absorbed_by_an_opaque_piece_percent": 29, "daylight_through_a_10_nm_film_percent": 35, "width_of_hyperbolic_range_eV": 0.0, "absorption_of_a_small_sphere_in_water_um2_per_um3": {"400 to 700 nm": 24, "700 to 1350 nm": 4.0}, "mean_interband_ε2_from_800_to_2500_nm": 21}, "structure": {"cell": {"a": 4.086, "c": 16.071}, "sites": [["Pd", "1a", 0, 0, 0], ["Pd", "2g", 0, 0, 0.2512], ["Au", "1c", 0.5, 0.5, 0], ["Au", "1d", 0.5, 0.5, 0.5], ["Au", "2h", 0.5, 0.5, 0.2508], ["Au", "4i", 0, 0.5, 0.1255], ["Au", "4i", 0, 0.5, 0.377], ["Zn", "1b", 0, 0, 0.5]], "relaxed_in": "r²SCAN", "starting_structure": "a calculated one from the Alexandria database"}, "ground_state": {"method": "r²SCAN", "program": "dft", "energy_above_hull_meV_per_atom": 27, "magnetic_order": "none"}, "notes_on_the_results": {"notes": ["The free electrons' plasma energy is 6.85 eV (6.9 across c and 6.7 along c). The mean ε₁ first rises through zero at 5.50 eV, but with an ε₂ of 4.8 that is too damped to count as a plasmon. With such a loss a zero counts only if its width is under a fifth of its energy, and this one's width is more than that energy. The mean ε has no plasmon up to 24 eV.", "The mean ε₂ of the transitions between bands is already over 1 at 0.3 eV, the lowest energy that is looked at, so no onset is given.", "At 633 nm, depending on the polarisation, it reflects 63% across c and 65% along c, a contrast of 2 points.", "The absorption of a small sphere of it in water has no strong, clear peak between 0.5 and 5 eV, but rises to 76 μm² per μm³ by 5 eV. The sphere's plasmon needs ε₁ near −3.5 and a small ε₂.", "From 5.42 eV to 5.56 eV, ε₁ is negative for one polarisation and positive for another. But to count as hyperbolic it has to be larger in size than ε₂ in both, and no such range is 0.05 eV wide. Within that stretch it comes nearest at 5.53 eV, where ε is 0.03 + 4.9i across c and −0.03 + 4.7i along c."]}, "run_times": {"this_property": ["r²SCAN single point with independent-particle optics (16 atoms, 256 k-points, 128-point k-mesh for the optics, 245 bands, k·p interpolation between the k-points): 5.6 min on 4 vCPUs (Intel Xeon)."]}}